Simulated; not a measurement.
{"formula": "Ag2CuVTe4", "space_group": "P-42m", "property": "second-order optical susceptibility", "method": {"name": "r²SCAN perturbation theory to third order, for the electrons at low frequency with the ions held, on the structure from r²SCAN+rVV10", "program": "The DFT code, with our own scripts for the figures over directions", "known_error": "In our tests on CdTe, ZnGeP₂, GaAs and ZnO, whose gaps in r²SCAN are under 1.5 eV, the largest entries were 1.2, 1.2, 1.35 and 3.2 times those measured with infrared light (ZnO's by Zu et al., arXiv:2304.14532), and a smaller entry was far rougher."}, "notes": ["The response has local fields but no excitons, and keeps r²SCAN's own gap, which is about 0.6 eV on its k-mesh, though a mesh can miss the band edges.", "d is half of χ⁽²⁾, in Voigt's notation with x, y and z along a, b and c. Symmetry, and Kleinman's at low frequency, gives the entries that aren't listed, and all change sign in the inverted crystal.", "A powder's d is Kurtz and Perry's root mean square over orientations, which ignores phase matching. The largest d is a size, without its sign.", "Copper's filled 3d levels lie too high in r²SCAN, which often makes the gap far too narrow, so the electrons' response may be several times too large.", "The values leave out spin–orbit coupling.", "The remaining notes are on the crystal's structure and ground state.", "r²SCAN+rVV10 puts Cu's and Ag's filled d levels too high, so such a compound's gap is typically 0.6 to 1.1 eV too narrow, and can close."], "structure": {"cell": {"a": 6.275, "c": 5.911}, "sites": [["Ag", "2e", 0.5, 0, 0], ["Cu", "1b", 0.5, 0.5, 0.5], ["V", "1d", 0.5, 0.5, 0], ["Te", "4n", 0.2643, 0.2643, 0.2625]], "relaxed_in": "r²SCAN+rVV10", "starting_structure": "a calculated one, made by putting other elements into a structure from the Materials Project or the Crystallography Open Database and relaxing it with the learned potential PET-OMat"}, "values": {"powder_d_pm_per_V": 7.36, "largest_d_with_pump_and_harmonic_polarised_alike_pm_per_V": 10.1, "light_polarised_for_that_d": "at θ = 55° from z and φ = 45° from x", "d_pm_per_V": {"d14": 8.71}, "refractive_indices_for_light_polarised": {"across c": 2.946, "along c": 3.137}, "miller_ratio_pm_per_V": 0.014}, "ground_state": {"method": "r²SCAN+rVV10", "program": "dft", "energy_above_hull_meV_per_atom": 63, "magnetic_order": "none"}, "notes_on_the_results": {"notes": ["Miller's ratio is the powder's d over the cube of the mean linear susceptibility. The run bounds its own numerical error at 0.09 pm/V in an entry of d.", "The remaining notes are on the crystal's structure and ground state.", "The crystal's relaxation began in space group Cmm2 with 8 atoms in the primitive cell, and ended within 0.03 Å of the higher symmetry of space group P-42m."]}, "run_times": {"this_property": ["r²SCAN DFPT Raman tensors and χ⁽²⁾ with their ground state (8 atoms, 4×4×4 k-mesh, 10×10×10 k-mesh for the field's response in a reduced basis): 41 min on 16 vCPUs (AMD EPYC)."]}}